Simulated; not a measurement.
{"formula": "CuMnO2", "space_group": "C2/m", "property": "relaxed structure and ground state", "method": {"name": "PBEsol", "program": "dft", "in_general": "The crystal is relaxed with density functional theory in a plane-wave PAW code, using PBEsol, a GGA functional, with spin. DFT starts from a learned potential's guess (PET-MAD or PET-OMat) where that lies near the starting structure, and from the starting structure too where the guess goes far. A few collinear magnetic orders are tried wherever a moment survives, and the relaxation keeps the starting symmetry unless such an order lowers it. All this is at 0 K, for perfectly ordered crystals, without zero-point energy, spin–orbit coupling, a Hubbard U or long-range dispersion forces."}, "values": {"volume_Å3_per_atom": 11.14, "density_g_per_cm3": 5.61, "formation_energy_eV_per_atom": -1.194, "band_gap_eV": 0.47, "least_direct_gap_eV": 0.7, "magnetic_order": "antiferromagnetic", "net_spin_moment_μB_per_formula_unit": 0.0, "largest_atomic_spin_moment_μB": 3.03}, "structure": {"cell": {"a": 5.515, "b": 2.84, "c": 5.859, "beta": 103.76}, "sites": [["Cu", "2a", 0, 0, 0], ["Mn", "2d", 0, 0.5, 0.5], ["O", "4i", 0.0929, 0, 0.3194]], "relaxed_in": "PBEsol", "starting_structure": "a calculated one from the Materials Project", "before_relaxation": {"space_group": "C2/m", "cell": {"a": 5.575, "b": 2.893, "c": 5.875, "beta": 103.97}, "sites": [["Cu", "2a", 0, 0, 0], ["Mn", "2d", 0, 0.5, 0.5], ["O", "4i", 0.095, 0, 0.32]]}}, "notes_on_the_results": {"notes": ["Relaxed CuMnO₂: space group C2/m, 4 atoms in the primitive cell, 11.14 Å³ per atom, 5.61 g/cm³", "Neighbours: Cu has 2 O at 1.82 Å (180° apart) and 2 Cu at 2.84 Å. Mn has 6 O (4 at 1.91 and 2 at 2.24 Å) [MnO₆ octahedron, uneven bonds, angles 84 to 96°]. O has 1 Cu at 1.82 Å and 3 Mn (2 at 1.91 and 1 at 2.24 Å). The shortest Mn–Mn distance is 2.84 Å and Cu–Mn 3.26 Å.", "Formation energy: −1.194 eV per atom, from fcc Cu (space group Fm-3m), α-Mn (space group I-43m, taken as ferrimagnetic, unlike the real metal) and O₂ molecules.", "Magnetism: antiferromagnetic, with no net moment. Spins are opposed in all of the Mn–Mn pairs at 2.84 Å and in half at 3.10 Å. The spins form alternating (110) layers, 2.5 Å apart. The moments within atomic spheres, whose radii are about 0.4 of each atom's shortest bond and so grow with it, are Mn ±3.03, O ±0.04 μB.", "This is the lowest state found from 12 collinear starts. On the structure relaxed from parallel spins, rougher runs with fewer k-points give the states these energies in meV per Mn, by the share of Mn–Mn pairs that are opposed: this order (all at 2.87 Å, half at 3.12 Å, all at 5.55 Å and none at 5.83 Å), −98; all at 2.87 Å, half at 3.12 Å, all at 5.55 Å and all at 5.83 Å, −97; all at 2.87 Å, half at 3.12 Å, none at 5.55 Å and none at 5.83 Å, −93; all at 2.87 Å, half at 3.12 Å, none at 5.55 Å and all at 5.83 Å, −91; parallel, 0. With each relaxed and with the full k-points, this state lies 106 meV per Mn below parallel spins. The list leaves out further states, from −38 up. In the list, the state at 0 is a metal.", "This order strains the crystal by up to 0.6%, which is averaged out in the structure above.", "Band gap (PBEsol): 0.47 eV, indirect. The least direct gap is 0.70 eV. That is in the zone of the magnetic cell, which is twice as large as the crystal's primitive cell and folds its bands."]}, "run_times": {"this_calculation": ["PBEsol single point, 14 runs (spin-polarised): from 5 s (4 atoms, 384 k-points, light settings) to 11 s (16 atoms, 96 k-points, light settings) on 4 vCPUs (AMD EPYC), summing to 94 s.", "PBEsol single point, 2 runs (spin-polarised): 6 s (16 atoms, 120 k-points, light settings) and 11 s (8 atoms, 480 k-points) on 16 vCPUs (AMD EPYC).", "PBEsol relaxation, 3 runs (spin-polarised): from 8 s (4 atoms, 768 k-points, 8 steps) to 45 s (4 atoms, 4,608 k-points, 5 steps) on 16 vCPUs, summing to 66 s.", "PBEsol single point with band energies, 3 runs (8 atoms, 480 k-points, spin-polarised): from 11 s (bands at 52 k-points) to 13 s (bands at 30 k-points) on 16 vCPUs, summing to 36 s.", "Together these used 38 vCPU-minutes."]}}